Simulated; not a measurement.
{"material": "amorphous SiO₂/largely crystalline HfO₂ with an oxide layer of 75% Ta and 25% P", "family": "dipole layers between amorphous silica and largely crystalline hafnia", "design": {"dopant": "Ta", "codopant": "P", "share": 25}, "added_cations_1e14_per_cm2": {"P": 1.81, "Ta": 5.44}, "method": "Learned potentials made this structure. NEP89 quenched the two films, and PET-MAD relaxed them, and then, with every mass set to 25 u, melted the middle of the stack at 5000 K, held it at 3200 K for 4.5 ps, cooled it to 1400 K in 9 ps and then to 100 K, and relaxed it. r²SCAN at 500 eV (PAW, Γ point, dipole correction) then relaxed it for up to 12 steps, towards 0.12 eV/Å. Atoms tagged 0 stayed where the potentials put them, and those tagged 2 moved as one body. The undoped stacks' and crystalline oxides' values were calculated beforehand in the DFT code, with the same PAW files. A threshold shift is the vacuum step of a blank, which is the same stack with a layer of HfO₂, less this stack's. In trials with P alone, no chain of bonds joined the silica to the hafnia in 3 of 16 cells. The shift of such a cell is that of two separate faces with the oxide between them, and not of a bonded gate stack.", "check_against_measurements": "This method missed its check: for six elements, differences between mean shifts were 0.32 V off, where 0.25 was allowed and predicting no change gives 0.44. That supports a large change's direction, and not its size. The other quantities are unchecked.", "limits": "There is no silicon channel, gate metal or fixed charge, and the layer was put at the interface by hand. The potentials have no explicit long-range electrostatics. PET-MAD's energies favour large dipoles more than r²SCAN's do, so it probably exaggerates differences between layers. The slab's free faces can set its gap. The melt's height is fixed by an assumed volume for each oxide, which the added thickness mostly repeats.", "note": "This is one small glass. Its step scatters from glass to glass by 0.6 to 1.2 V, depending on the layer, so only the mean of many is a prediction. A state's shares are as the DFT code divides it among the atoms, and another division would give other shares.", "zero_of_the_shifts": "The blank only adds HfO₂ to HfO₂, which should shift nothing, yet its vacuum step lies 0.26 ± 0.05 V from that of the stack with no layer, for an unknown cause. So the zero of these shifts is unsure by about that much, and those from the blank were mostly more negative than the measured ones. This layer's mean shift is negative from the blank and positive from the stack with no layer, so the calculation doesn't show which way it moves a threshold.", "threshold_shift_of_all_cells_V": {"mean": -0.209, "standard_error": 0.077, "cells": 125, "mean_from_the_stack_with_no_layer": 0.042}, "r2SCAN": {"vacuum_step_hafnia_less_silica_eV": -1.407, "slab_gap_eV": 3.668, "highest_filled_state_shares": {"O": 0.95, "Si": 0.0, "Hf": 0.05, "Ta": 0.01, "P": 0.0}, "lowest_empty_state_shares": {"O": 0.37, "Si": 0.01, "Hf": 0.04, "Ta": 0.57, "P": 0.0}, "threshold_shift_V": -0.016, "largest_force_left_eV_per_angstrom": 0.098, "dopants": {"P": {"effective_coordination_number": 3.98, "oxygen_bond_angstrom": 1.537, "share_of_its_oxygens_on_Si": 0.0, "share_of_its_oxygens_on_Hf": 0.88}, "Ta": {"effective_coordination_number": 4.73, "oxygen_bond_angstrom": 1.918, "share_of_its_oxygens_on_Si": 0.35, "share_of_its_oxygens_on_Hf": 0.39}}, "Si_O_Si_bridges": 43, "oxygens_on_one_Si": 10, "O_O_bonds": 0}, "structure_from_the_learned_potentials": {"cell_angstrom": [10.5, 10.5, 30.0], "elements": "O O Si O O O O O O Si Si O Si Si Si O O O Si O O O Si O O O Si Si O O Si O O O Si O Si O O Si O O O O O Si O Si O Si Si O O Si Si Si O O O O O Si O O O O Si Si O O O O Hf Hf O Hf O O Hf O Hf O O Hf Hf O Hf O Hf O O O O O O Hf O O O O O Hf O Hf O O Hf Hf O O Hf O O O O O O O O O Hf O O O O Hf O O Hf Hf Hf O O Hf O Hf Hf O O O O O Hf O O O O O Ta Ta Ta O O O O Ta O O P O Ta O O O O O O Ta P O O O", "tags": "1000010001111101010001000001111010010001110111011001110010010001001010101112121211112221212222111111221111212121222121221211221211112222222211221111111111111111111111111111", "positions_angstrom": [[5.259, 4.478, 10.124], [2.27, 1.735, 8.36], [4.449, 5.534, 6.162], [8.019, 7.15, 5.169], [8.524, 3.012, 6.394], [8.663, 3.476, 11.039], [5.318, 6.712, 5.421], [0.569, 9.319, 8.61], [6.514, 10.289, 7.66], [3.275, 0.858, 9.376], [1.683, 8.572, 11.364], [5.617, 8.48, 9.464], [0.941, 2.739, 13.93], [1.075, 1.055, 11.291], [6.81, 8.898, 8.477], [0.307, 1.837, 15.107], [5.598, 1.404, 5.797], [8.316, 9.05, 9.111], [6.651, 0.181, 6.062], [6.735, 7.722, 7.367], [9.37, 0.597, 7.813], [4.818, 1.298, 12.716], [8.494, 4.187, 7.506], [1.124, 5.967, 8.285], [9.398, 8.479, 6.86], [2.342, 7.92, 7.138], [1.857, 1.486, 6.772], [9.974, 3.413, 10.098], [4.823, 0.982, 9.904], [10.492, 6.625, 14.416], [7.971, 2.453, 12.095], [7.057, 4.287, 8.207], [2.917, 5.595, 10.322], [2.818, 5.676, 6.068], [5.484, 4.293, 8.552], [9.069, 1.666, 12.99], [4.62, 2.615, 6.294], [8.17, 0.663, 5.625], [8.886, 5.684, 7.09], [4.862, 8.412, 10.896], [0.805, 9.947, 11.275], [5.024, 6.862, 11.398], [1.88, 10.378, 6.54], [3.256, 8.676, 10.97], [7.139, 3.409, 13.138], [1.375, 5.885, 9.9], [4.791, 5.529, 7.757], [9.995, 5.128, 14.744], [5.614, 9.613, 11.675], [1.972, 9.331, 7.773], [1.638, 6.504, 6.818], [0.088, 1.926, 10.351], [1.21, 1.769, 12.716], [4.341, 5.422, 11.071], [9.27, 1.555, 6.49], [6.573, 7.714, 5.747], [0.998, 7.328, 10.562], [0.367, 1.914, 6.213], [4.869, 4.063, 5.562], [6.994, 1.441, 11.283], [4.868, 2.918, 7.896], [9.285, 6.987, 6.208], [3.149, 9.836, 8.765], [1.685, 8.204, 12.931], [9.59, 3.572, 8.534], [6.321, 9.27, 5.275], [5.527, 0.735, 11.385], [9.541, 9.507, 8.116], [2.576, 1.17, 10.771], [3.066, 2.214, 5.975], [0.478, 4.652, 10.46], [0.346, 6.641, 5.817], [4.752, 4.933, 20.669], [7.891, 4.194, 20.749], [9.522, 0.661, 20.884], [3.013, 0.732, 23.293], [6.072, 3.342, 20.722], [8.263, 9.824, 22.815], [7.313, 1.536, 17.596], [6.511, 7.419, 24.828], [5.352, 0.873, 14.576], [6.559, 5.738, 21.21], [10.388, 5.732, 21.164], [4.823, 1.762, 20.163], [10.012, 5.98, 23.305], [3.009, 4.605, 24.778], [8.266, 3.315, 24.401], [9.253, 0.826, 16.767], [4.764, 8.566, 24.399], [6.12, 7.423, 17.212], [1.264, 7.096, 23.012], [4.761, 1.85, 23.008], [4.763, 7.098, 23.01], [3.01, 9.856, 24.761], [2.359, 3.39, 14.41], [7.748, 9.706, 20.617], [10.055, 3.164, 20.949], [2.926, 8.221, 19.755], [6.122, 0.211, 16.611], [8.82, 8.118, 20.467], [10.011, 7.418, 24.827], [3.013, 5.979, 23.305], [3.351, 3.327, 20.381], [1.535, 4.349, 20.78], [6.32, 0.645, 21.187], [1.966, 6.827, 16.556], [6.512, 5.982, 23.302], [4.201, 9.328, 20.749], [10.016, 2.165, 24.821], [0.295, 1.857, 19.015], [8.263, 8.569, 24.4], [1.293, 5.145, 18.91], [8.268, 4.574, 22.822], [1.267, 1.849, 23.003], [1.258, 9.821, 22.814], [4.703, 5.554, 18.772], [6.515, 9.861, 24.771], [0.172, 4.752, 16.181], [4.768, 9.822, 22.815], [10.017, 4.608, 24.779], [5.83, 9.286, 17.999], [3.013, 2.162, 24.828], [5.555, 5.478, 14.923], [0.17, 7.72, 18.283], [4.758, 4.572, 22.822], [4.762, 3.315, 24.403], [6.039, 8.626, 20.103], [6.513, 4.608, 24.773], [1.97, 8.374, 18.042], [0.716, 1.293, 17.09], [9.689, 6.681, 19.58], [2.939, 5.737, 21.209], [8.261, 7.098, 23.01], [10.015, 0.73, 23.295], [6.513, 2.168, 24.824], [1.263, 8.565, 24.399], [6.513, 0.733, 23.296], [3.015, 7.416, 24.831], [10.012, 9.859, 24.77], [8.264, 1.849, 23.008], [5.702, 2.214, 18.438], [3.634, 4.878, 16.41], [1.265, 3.314, 24.401], [1.263, 4.57, 22.82], [4.567, 10.443, 19.11], [8.394, 5.251, 19.213], [8.351, 2.37, 19.422], [1.527, 10.232, 17.804], [6.939, 3.992, 14.93], [8.974, 0.664, 14.695], [1.797, 4.79, 17.141], [9.82, 9.665, 14.453], [4.47, 9.454, 14.567], [2.905, 6.145, 14.168], [8.414, 5.175, 14.844], [5.401, 5.718, 17.047], [4.217, 4.582, 12.463], [7.543, 10.267, 18.692], [9.708, 1.94, 20.055], [3.334, 0.602, 21.178], [3.91, 4.447, 14.306], [7.628, 2.437, 15.726], [1.887, 2.958, 17.246], [5.106, 2.979, 14.854], [6.737, 4.495, 16.962], [3.887, 8.968, 16.977], [2.058, 9.181, 15.4], [1.662, 7.416, 14.606], [3.475, 9.75, 15.688], [7.177, 0.257, 14.231], [0.006, 4.051, 13.651], [3.441, 0.764, 15.806]]}, "structure_after_r2SCAN": {"cell_angstrom": [10.5, 10.5, 30.0], "elements": "O O Si O O O O O O Si Si O Si Si Si O O O Si O O O Si O O O Si Si O O Si O O O Si O Si O O Si O O O O O Si O Si O Si Si O O Si Si Si O O O O O Si O O O O Si Si O O O O Hf Hf O Hf O O Hf O Hf O O Hf Hf O Hf O Hf O O O O O O Hf O O O O O Hf O Hf O O Hf Hf O O Hf O O O O O O O O O Hf O O O O Hf O O Hf Hf Hf O O Hf O Hf Hf O O O O O Hf O O O O O Ta Ta Ta O O O O Ta O O P O Ta O O O O O O Ta P O O O", "tags": "1000010001111101010001000001111010010001110111011001110010010001001010101112121211112221212222111111221111212121222121221211221211112222222211221111111111111111111111111111", "positions_angstrom": [[5.212, 4.461, 10.132], [2.27, 1.735, 8.36], [4.449, 5.534, 6.162], [8.019, 7.15, 5.169], [8.524, 3.012, 6.394], [8.605, 3.427, 11.097], [5.318, 6.712, 5.421], [0.569, 9.319, 8.61], [6.514, 10.289, 7.66], [3.215, 0.851, 9.413], [1.594, 8.538, 11.371], [5.605, 8.496, 9.469], [0.637, 2.658, 13.976], [0.974, 1.021, 11.306], [6.81, 8.898, 8.477], [0.031, 1.791, 15.2], [5.598, 1.404, 5.797], [8.316, 9.049, 9.109], [6.651, 0.181, 6.062], [6.735, 7.722, 7.367], [9.37, 0.597, 7.813], [4.691, 1.248, 12.767], [8.494, 4.187, 7.506], [1.124, 5.967, 8.285], [9.398, 8.479, 6.86], [2.342, 7.92, 7.138], [1.857, 1.486, 6.772], [9.904, 3.394, 10.12], [4.746, 1.002, 9.958], [10.17, 6.58, 14.363], [7.82, 2.475, 12.169], [7.057, 4.287, 8.207], [2.858, 5.561, 10.296], [2.818, 5.676, 6.068], [5.484, 4.293, 8.552], [8.808, 1.639, 13.146], [4.62, 2.615, 6.294], [8.17, 0.663, 5.625], [8.886, 5.684, 7.09], [4.793, 8.394, 10.877], [0.719, 9.914, 11.251], [4.96, 6.84, 11.364], [1.88, 10.378, 6.54], [3.171, 8.633, 10.983], [6.935, 3.456, 13.157], [1.316, 5.857, 9.9], [4.791, 5.529, 7.757], [9.7, 5.087, 14.766], [5.509, 9.592, 11.691], [1.972, 9.331, 7.773], [1.638, 6.504, 6.818], [0.024, 1.908, 10.348], [0.97, 1.676, 12.77], [4.266, 5.4, 11.067], [9.27, 1.555, 6.49], [6.573, 7.714, 5.747], [0.922, 7.289, 10.568], [0.367, 1.914, 6.213], [4.869, 4.063, 5.562], [6.876, 1.447, 11.346], [4.868, 2.918, 7.896], [9.285, 6.987, 6.208], [3.149, 9.836, 8.765], [1.497, 8.202, 12.946], [9.59, 3.572, 8.534], [6.321, 9.27, 5.275], [5.426, 0.717, 11.437], [9.541, 9.507, 8.116], [2.484, 1.157, 10.805], [3.066, 2.214, 5.975], [0.409, 4.636, 10.476], [0.346, 6.641, 5.817], [4.136, 4.996, 20.764], [7.29, 4.317, 20.834], [8.92, 0.77, 21.001], [2.376, 0.809, 23.398], [5.478, 3.42, 20.796], [7.626, 9.901, 22.919], [6.788, 1.619, 17.687], [5.875, 7.496, 24.932], [5.092, 0.87, 14.663], [5.926, 5.822, 21.31], [9.773, 5.822, 21.24], [4.236, 1.84, 20.228], [9.376, 6.057, 23.409], [2.372, 4.683, 24.883], [7.63, 3.392, 24.505], [8.81, 0.914, 16.845], [4.128, 8.644, 24.503], [5.637, 7.41, 17.384], [0.628, 7.173, 23.117], [4.125, 1.928, 23.112], [4.127, 7.175, 23.114], [2.374, 9.933, 24.866], [2.052, 3.367, 14.393], [7.179, 9.789, 20.737], [9.45, 3.258, 21.07], [2.452, 8.27, 19.789], [5.688, 0.222, 16.714], [8.31, 8.24, 20.537], [9.375, 7.495, 24.932], [2.376, 6.056, 23.409], [2.744, 3.398, 20.487], [0.933, 4.435, 20.872], [5.694, 0.706, 21.288], [1.549, 6.872, 16.608], [5.875, 6.059, 23.406], [3.651, 9.423, 20.839], [9.38, 2.242, 24.926], [-0.263, 1.934, 19.149], [7.626, 8.647, 24.504], [0.783, 5.208, 18.984], [7.631, 4.651, 22.926], [0.63, 1.927, 23.107], [0.622, 9.899, 22.919], [4.173, 5.459, 18.813], [5.878, 9.939, 24.875], [-0.106, 4.743, 16.202], [4.132, 9.9, 22.92], [9.381, 4.685, 24.883], [5.331, 9.322, 18.116], [2.376, 2.239, 24.932], [5.218, 5.48, 15.009], [-0.277, 7.805, 18.38], [4.122, 4.649, 22.926], [4.126, 3.392, 24.507], [5.503, 8.699, 20.214], [5.877, 4.686, 24.877], [1.514, 8.437, 18.07], [0.264, 1.391, 17.233], [9.149, 6.792, 19.643], [2.326, 5.813, 21.31], [7.625, 7.176, 23.115], [9.378, 0.808, 23.399], [5.876, 2.245, 24.928], [0.626, 8.643, 24.503], [5.876, 0.81, 23.4], [2.379, 7.493, 24.935], [9.376, 9.937, 24.874], [7.628, 1.927, 23.112], [5.158, 2.252, 18.504], [3.255, 4.884, 16.435], [0.629, 3.392, 24.505], [0.626, 4.648, 22.924], [4.042, 10.5, 19.191], [7.789, 5.397, 19.316], [7.792, 2.479, 19.498], [1.096, 10.312, 17.834], [6.582, 3.997, 14.953], [8.652, 0.582, 14.816], [1.445, 4.838, 17.254], [9.559, 9.601, 14.639], [4.148, 9.468, 14.641], [2.547, 6.165, 14.24], [8.125, 5.104, 14.977], [5.012, 5.677, 17.139], [4.02, 4.638, 12.495], [7.02, 10.368, 18.818], [9.127, 2.041, 20.166], [2.744, 0.672, 21.252], [3.554, 4.483, 14.32], [7.085, 2.356, 15.725], [1.501, 3.009, 17.41], [4.752, 3.008, 14.816], [6.347, 4.432, 17.031], [3.466, 9.036, 17.041], [1.708, 9.223, 15.416], [1.298, 7.454, 14.632], [3.117, 9.799, 15.721], [6.891, 0.097, 14.359], [-0.31, 3.971, 13.7], [3.115, 0.811, 15.806]]}, "run_times": ["melt and quench of 2 cells with the learned potential PET-MAD, 64 runs (172 atoms): 3,131 to 8,071 s each on 4 vCPUs (AMD EPYC).", "r²SCAN relaxation, 128 runs (172 atoms): 114 to 1,486 s each on 16 vCPUs (AMD EPYC, Intel Xeon).", "HSE06 single point, 4 runs (172 atoms): 612 to 1,026 s each on 16 vCPUs (AMD EPYC, Intel Xeon)."]}